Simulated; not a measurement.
{"formula": "CuMnFe4O8", "space_group": "F-43m", "property": "Bader charges", "method": {"name": "r²SCAN+U (U = 1.7 eV on Mn and 2.5 eV on Fe), with Bader's analysis of the density", "program": "our DFT code", "known_error": "In our tests on over 100 crystals, our DFT code's and VASP's mean charges of an element differed by 0.01 e in the median, and by about 0.3 e at most, in perchlorates, where our DFT code's match a calculation with all the electrons."}, "notes": ["Sites are numbered by element in the order of the structure's list, and are given only where an element's atoms differ by 0.05 e or more.", "A Bader charge is not an oxidation state: in a salt it's usually smaller, and in an alloy it also counts how the atoms share the space.", "Our own script averages the atoms' charges, and gives any maximum of the density on a bond between two like atoms of a non-metal or metalloid to those atoms.", "Electrons between the atoms, as in an electride, count as an atom's unless the density has a maximum there.", "The remaining notes are on the crystal's structure and ground state.", "r²SCAN binds monovalent Cu in oxides too weakly against divalent Cu and the metal, by about 0.1 eV for each Cu atom in our test against measurement. So it makes Cu₂O unstable against CuO and Cu, though the real one is stable.", "r²SCAN+U can choose the wrong magnetic order, or give one to a crystal that really has none."], "caution": "The crystal's structure or ground state is in some doubt; see the notes after the results.", "values": {"mean_charges_e": {"Cu": 1.12, "Mn": 1.55, "Fe": 1.9, "O": -1.28}, "charges_of_unlike_sites_e": {"O1": -1.31, "O2": -1.25}, "mean_basin_volumes_Å3": {"Cu": 11.5, "Mn": 11.4, "Fe": 7.6, "O": 12.4}}, "structure": {"cell": {"a": 8.478}, "sites": [["Cu", "4a", 0, 0, 0], ["Mn", "4c", 0.25, 0.25, 0.25], ["Fe", "16e", 0.6249, 0.6249, 0.6249], ["O", "16e", 0.3864, 0.3864, 0.3864], ["O", "16e", 0.8652, 0.8652, 0.8652]], "relaxed_in": "r²SCAN+U (U = 1.7 eV on Mn and 2.5 eV on Fe)", "starting_structure": "a calculated one from the Materials Project"}, "ground_state": {"method": "r²SCAN+U", "program": "our DFT code", "energy_above_hull_meV_per_atom": 64, "magnetic_order": "ferrimagnetic"}, "notes_on_the_results": {"notes": ["The remaining notes are on the crystal's structure and ground state.", "The ground state's Fermi level lies less than 0.1 eV below a gap of about 0.9 eV, with 1 hole between them for every 14 atoms.", "The crystal comes out as a metal with its U, which suits insulators: a U favours moments, and an order of charges or orbitals that would open a gap can be missed."]}, "run_times": {"this_property": ["Our DFT code, r²SCAN+U single point with Bader charges (14 atoms, 9×9×9 k-mesh, spin-polarised): 3.0 min on 4 vCPUs (Intel Xeon)."]}}